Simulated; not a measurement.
{"formula": "Al2SiO4(OH)2", "space_group": "Pnma", "property": "relaxed structure and ground state", "method": {"name": "r²SCANh", "program": "dft", "in_general": "The crystal is relaxed with density functional theory in a plane-wave PAW code, using r²SCANh, a hybrid of r²SCAN with a tenth of exact exchange, with spin. DFT starts from a learned potential's guess (PET-MAD or PET-OMat) where that lies near the starting structure, and from the starting structure too where the guess goes far. A few collinear magnetic orders are tried wherever a moment survives, and the relaxation keeps the starting symmetry unless such an order lowers it. All this is at 0 K, for perfectly ordered crystals, without zero-point energy, spin–orbit coupling, a Hubbard U or long-range dispersion forces. Here r²SCAN relaxes each crystal first and searches its magnetic orders. r²SCANh then relaxes it again on a coarser k-mesh, and its energy is corrected to the usual mesh by the change that r²SCAN shows between the two. That leaves an error of about 2 meV per atom in an insulator, and up to 20 in a metal. Where both functionals give a crystal no moments and a gap of over 0.15 eV, and r²SCAN shows that the coarser mesh displaces its structure, that is corrected in the same way.", "caveats": ["The real crystal has each H in one of two places at random. This is an ordered model of it."]}, "values": {"volume_Å3_per_atom": 8.05, "density_g_per_cm3": 3.38, "formation_energy_eV_per_atom": -2.638, "band_gap_eV": 7.4, "least_direct_gap_eV": 7.4, "magnetic_order": "none"}, "structure": {"cell": {"a": 8.935, "b": 8.507, "c": 4.659}, "sites": [["Al", "8d", 0.1299, 0.0808, 0.0951], ["H", "8d", 0.2224, 0.1357, 0.5521], ["Si", "4c", 0.4391, 0.25, 0.8983], ["O", "4c", 0.0299, 0.25, 0.2958], ["O", "4c", 0.2544, 0.25, 0.9318], ["O", "8d", 0.0079, 0.5952, 0.2122], ["O", "8d", 0.2484, 0.5623, 0.9067]], "relaxed_in": "r²SCANh", "starting_structure": "a calculated one from the Open Quantum Materials Database", "before_relaxation": {"space_group": "Pnma", "cell": {"a": 8.948, "b": 8.479, "c": 4.662}, "sites": [["Al", "8d", 0.1298, 0.0802, 0.0974], ["H", "8d", 0.2211, 0.1383, 0.5615], ["Si", "4c", 0.4392, 0.25, 0.9004], ["O", "4c", 0.0276, 0.25, 0.2897], ["O", "4c", 0.2531, 0.25, 0.9283], ["O", "8d", 0.0061, 0.5933, 0.2162], ["O", "8d", 0.2482, 0.5652, 0.9115]]}}, "notes_on_the_results": {"notes": ["Relaxed Al₂SiO₄(OH)₂: space group Pnma, 44 atoms in the primitive cell, 8.05 Å³ per atom, 3.38 g/cm³", "Neighbours: Al has 6 O at 1.82 to 1.97 Å [AlO₆ octahedron, angles 84 to 100°]. H has 1 O at 0.96 Å, and faces 1 O at 2.04 Å (O–H···O 152°). Si has 4 O (1 at 1.64, 2 at 1.65 and 1 at 1.66 Å) [SiO₄ tetrahedron, angles 106 to 114°]. O1, O2 and O3 have 1 Si at 1.64 to 1.66 Å and 2 Al at 1.89 to 1.97 Å. O4 has 1 H at 0.96 Å and 2 Al at 1.82 and 1.84 Å (Al–O–Al 141°). The shortest Al–Al distance is 2.84 Å and Al–Si 3.20 Å.", "Formation energy: −2.638 eV per atom, from fcc Al (space group Fm-3m), H₂ molecules, Si (space group Fd-3m) and O₂ molecules.", "Magnetism: no moments.", "r²SCAN had relaxed the crystal to 8.11 Å³ per atom.", "Band gap (r²SCANh): 7.40 eV, direct, at Γ. On this structure r²SCAN's gap is 6.43 eV, and direct."]}, "run_times": {"this_calculation": ["The learned potential PET-MAD, first guess at the structure, which DFT may not use (44 atoms): 22 s on 4 vCPUs (AMD EPYC).", "r²SCAN single point, 2 runs (44 atoms): 6 s (8 k-points) and 16 s (24 k-points, spin-polarised) on 4 vCPUs.", "r²SCAN single point, 2 runs (44 atoms, 108 k-points): 8 to 26 s each on 16 vCPUs.", "r²SCAN relaxation (44 atoms, 24 k-points, 6 steps): 9 s on 16 vCPUs (AMD EPYC).", "r²SCANh relaxation (44 atoms, 8 k-points, 5 steps): 43 s on 16 vCPUs (AMD EPYC).", "r²SCAN single point with band energies, 2 runs (44 atoms, 24 k-points): 5 s (bands at 10 k-points) and 11 s (bands at 52 k-points) on 16 vCPUs (AMD EPYC).", "r²SCANh single point with band energies (44 atoms, 16 k-points, bands at 1 k-point): 27 s on 16 vCPUs (AMD EPYC).", "Together these used 37 vCPU-minutes."]}}